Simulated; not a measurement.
{"formula": "Sc2CoIr", "space_group": "P4/mmm", "property": "Bader charges", "method": {"name": "r²SCAN, with Bader's analysis of the density", "program": "our DFT code", "known_error": "In our tests on over 100 crystals, our DFT code's and VASP's mean charges of an element differed by 0.01 e in the median, and by about 0.3 e at most, in perchlorates, where our DFT code's match a calculation with all the electrons."}, "notes": ["A Bader charge is not an oxidation state: in a salt it's usually smaller, and in an alloy it also counts how the atoms share the space.", "Our own script averages the atoms' charges, and gives any maximum of the density on a bond between two like atoms of a non-metal or metalloid to those atoms.", "Electrons between the atoms, as in an electride, count as an atom's unless the density has a maximum there.", "The values leave out spin–orbit coupling.", "The remaining notes are on the crystal's structure and ground state.", "r²SCAN puts the magnetic metals Cr, Fe and Co too low in energy beside many of their compounds, so one that has been made can seem unstable, most of all where that element is among its competing phases.", "r²SCAN can give a metal moments that are too large, or that the real one lacks, and can choose the wrong order."], "structure": {"cell": {"a": 3.166, "c": 6.412}, "sites": [["Sc", "2g", 0, 0, 0.2443], ["Co", "1c", 0.5, 0.5, 0], ["Ir", "1d", 0.5, 0.5, 0.5]], "relaxed_in": "r²SCAN", "starting_structure": "a calculated one from the Open Quantum Materials Database"}, "values": {"mean_charges_e": {"Sc": 1.53, "Co": -1.28, "Ir": -1.78}, "mean_basin_volumes_Å3": {"Sc": 10.1, "Co": 19.7, "Ir": 24.4}}, "ground_state": {"method": "r²SCAN", "program": "our DFT code", "energy_above_hull_meV_per_atom": 36, "magnetic_order": "ferrimagnetic"}, "notes_on_the_results": {"notes": ["The remaining notes are on the crystal's structure and ground state.", "The crystal lies 36 meV per atom above another structure of this formula, one from the Materials Project in space group Fm-3m."]}, "run_times": {"this_property": ["Our DFT code, r²SCAN single point with Bader charges (4 atoms, 3,468 k-points, spin-polarised): 79 s on 4 vCPUs (AMD EPYC)."]}}